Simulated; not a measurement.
{"formula": "BaTaSe3", "space_group": "P6_3/mmc", "property": "Seebeck coefficient against doping and temperature", "of": {"carriers": "electrons"}, "method": {"name": "Boltzmann equation at a constant relaxation time, on r²SCAN's bands with spin–orbit coupling and without rVV10", "program": "The DFT code and BoltzTraP2 26.3.1", "known_error": "In our tests on six undoped semimetals at 300 K, it had the wrong sign in four, and missed the measured coefficients by 9 to 177 μV/K. In later tests with the DFT code on ScAs and WSi₂, whose bands overlap by over 1 eV, it had the right signs, and missed their small coefficients by up to 7 μV/K. Our only test on a doped crystal whose bands overlap by over 0.1 eV in r²SCAN was Cu₃SbSe₄, which is really a semiconductor, and there it missed measured coefficients by up to 340 μV/K."}, "notes": ["BoltzTraP2 interpolated the bands from 610 k-points that symmetry leaves distinct, and misses further points near the edges by about 2 meV.", "Each mass is that of one parabolic band with as many electrons and the same conductivity or Seebeck coefficient. Those are of the electrons alone, and count the undoped crystal's own among them.", "The values without an axis are for grains of all orientations side by side.", "While one sign of carrier conducts, the coefficient depends on how the relaxation time changes with energy, and not on its length. The second set of values has scattering in proportion to the density of states, which in doped crystals missed measurements by more, nearly always falling short, and sometimes had the wrong sign. Among undoped semimetals it had the measured sign in CoSi, NbP, NbAs, TaAs and ScAs, but on r²SCAN's bands not in Fe₂VAl.", "Doping only moves the Fermi level in the static crystal's bands, which is crude at 10²¹ per cm³. Phonon drag and polarons are left out, and whether the crystal can be so doped or so heated isn't calculated."], "caution": "Some of these results are doubtful; see the notes after them.", "values": {"net_doping_per_cm3": [1e+18, 1e+19, 1e+20, 1e+21], "seebeck_coefficient_microvolt_per_K": {"300 K": [3, 3, 4, 13], "600 K": [4, 5, 6, 12], "900 K": [3, 3, 4, 8]}, "seebeck_coefficient_with_scattering_by_density_of_states_microvolt_per_K": {"300 K": [28, 28, 30, 44], "600 K": [53, 53, 55, 66], "900 K": [68, 68, 69, 79]}, "seebeck_coefficient_by_axis_microvolt_per_K": {"a": {"300 K": [-27, -27, -26, -23], "600 K": [-50, -50, -50, -46], "900 K": [-67, -67, -66, -61]}, "c": {"300 K": [15, 16, 18, 41], "600 K": [28, 28, 30, 55], "900 K": [33, 34, 36, 56]}}, "conductivity_over_relaxation_time_1e18_per_ohm_m_s": {"300 K": [98, 98, 98, 88], "600 K": [95, 95, 95, 89], "900 K": [93, 93, 93, 90]}, "conductivity_over_relaxation_time_by_axis_1e18_per_ohm_m_s": {"a": {"300 K": [43, 43, 45, 58], "600 K": [43, 43, 44, 57], "900 K": [42, 42, 43, 55]}, "c": {"300 K": [210, 210, 200, 150], "600 K": [200, 200, 200, 150], "900 K": [190, 190, 190, 160]}}, "undoped_seebeck_coefficient_microvolt_per_K": {"300 K": 3, "600 K": 4, "900 K": 3}, "undoped_seebeck_coefficient_with_scattering_by_density_of_states_microvolt_per_K": {"300 K": 28, "600 K": 53, "900 K": 68}, "undoped_seebeck_coefficient_by_axis_microvolt_per_K": {"a": {"300 K": -27, "600 K": -50, "900 K": -67}, "c": {"300 K": 15, "600 K": 28, "900 K": 33}}, "undoped_conductivity_over_relaxation_time_1e18_per_ohm_m_s": {"300 K": 98, "600 K": 95, "900 K": 93}, "undoped_conductivity_over_relaxation_time_by_axis_1e18_per_ohm_m_s": {"a": {"300 K": 43, "600 K": 43, "900 K": 42}, "c": {"300 K": 210, "600 K": 200, "900 K": 190}}, "undoped_carriers_of_each_sign_per_cm3": {"300 K": 7.6e+20, "600 K": 8e+20, "900 K": 8.7e+20}, "fermi_level_above_the_conduction_band_bottom_eV": {"300 K": [0.29, 0.29, 0.3, 0.37], "600 K": [0.28, 0.28, 0.29, 0.36], "900 K": [0.26, 0.26, 0.27, 0.34]}, "conductivity_mass_in_electron_masses": {"300 K": [0.58, 0.58, 0.59, 0.72], "600 K": [0.67, 0.67, 0.68, 0.82], "900 K": [0.79, 0.79, 0.8, 0.95]}, "seebeck_mass_in_electron_masses": {"300 K": [1.3, 1.3, 1.3, 1.1], "600 K": [1.3, 1.3, 1.3, 1.2], "900 K": [1.3, 1.3, 1.3, 1.2]}, "overlap_of_these_bands_eV": 0.55}, "structure": {"cell": {"a": 7.178, "c": 5.85}, "sites": [["Ba", "2c", "1/3", "2/3", 0.25], ["Ta", "2a", 0, 0, 0], ["Se", "6h", 0.8265, 0.653, 0.25]], "relaxed_in": "r²SCAN+rVV10", "starting_structure": "a calculated one from the Materials Project"}, "ground_state": {"method": "r²SCAN+rVV10", "program": "dft", "energy_above_hull_meV_per_atom": 0, "magnetic_order": "none"}, "notes_on_the_results": {"notes": ["The undoped crystal's own electrons and holes change the coefficient by 10 μV/K or more up to 10²¹ per cm³ at 300 K, up to 10²¹ at 600 K and up to 10²¹ at 900 K, and the second set's often at heavier doping and lower temperature too. Those values, of which some even have their sign reversed, hang on the overlap, and on giving electrons and holes the same relaxation time. r²SCAN can close a real gap.", "The bands have an overlap of 0.55 eV, against an overlap of 0.61 eV without spin–orbit coupling. A narrow gap or an overlap can change much with the method, and these results with it.", "Within 0.3 eV of their bottom, the conduction bands have minima at Γ (one valley), at Γ (one valley, 0.14 eV higher) and at A (one valley, 0.14 eV higher). Valleys with a barrier of under 15 meV between them count as one.", "If the real crystal has a gap, even HSE06 may leave it too narrow or closed, since the structure was relaxed without one, which can move the bonds that set it.", "The undoped values hang on the overlap, and the coefficient above all on the assumption that electrons and holes have the same relaxation time.", "No doping that was calculated gives the coefficient the carriers' own sign, so they have no power factor."]}, "run_times": {"this_property": ["r²SCAN single point, 2 runs (10 atoms): 11 s (4×4×4 k-mesh) and 15 s (441 k-points) on 4 vCPUs (AMD EPYC).", "r²SCAN single point with band energies, 2 runs (10 atoms, 252 k-points): 13 s (bands at 92 k-points) and 20 s (bands at 249 k-points) on 16 vCPUs (AMD EPYC).", "r²SCAN single point with band energies (10 atoms, 252 k-points, bands at 17 k-points): 16 s on 4 vCPUs (AMD EPYC).", "r²SCAN+SOC single point with band energies, 4 runs (10 atoms, 252 k-points): from 15 s (bands at 24 k-points) to 84 s (bands at 238 k-points) on 16 vCPUs (AMD EPYC), summing to 4.1 min.", "BoltzTraP2, band interpolation and Boltzmann transport (10 atoms, 8 bands, 610 irreducible k-points): 18 s on 4 vCPUs (AMD EPYC).", "BoltzTraP2, band interpolation and search for valleys (10 atoms, 8 bands, 610 irreducible k-points): 15 s on 4 vCPUs (AMD EPYC).", "Together these used 79 vCPU-minutes."]}}